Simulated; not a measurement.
{"formula": "BaZn2SnCl8", "space_group": "P-3", "property": "Mössbauer parameters", "of": {"nucleus": "119Sn"}, "method": {"name": "r²SCAN+rVV10", "program": "dft", "known_error": "In our tests its isomer shifts missed 27 measured ones by 0.12 mm/s on average, and its splittings were typically a quarter off, and too large for tin(II)."}, "notes": ["The parameters are for atoms at rest. Velocities are for the γ ray of 23.87 keV. The splitting has the sign of eQVzz, for the excited level's tabulated quadrupole moment Q of −132 mb (Stone, IAEA, INDC(NDS)-0833, 2021).", "The isomer shift is against CaSnO₃ or SnO₂, from the density at the nucleus by a straight line that is fitted to the measured shifts of 27 sites. How well it ranks similar crystals hasn't been tested.", "Spin–orbit coupling is left out, which can move the gradients at and beside Sn. In our tests it moved some heavy elements' by next to nothing, and Bi's in Bi₂Se₃ by over half.", "The remaining notes are on the crystal's structure and ground state.", "The gap of a halide in r²SCAN+rVV10 is typically 25 to 35% too narrow, by our tests."], "structure": {"cell": {"a": 6.244, "c": 9.534}, "sites": [["Ba", "1a", 0, 0, 0], ["Zn", "2d", "1/3", "2/3", 0.2346], ["Sn", "1b", 0, 0, 0.5], ["Cl", "2d", "1/3", "2/3", 0.9987], ["Cl", "6g", -0.014, 0.3181, 0.2957]], "relaxed_in": "r²SCAN+rVV10", "starting_structure": "a calculated one from the Alexandria database"}, "values": {"sites": {"Sn": {"isomer_shift_mm_per_s": 4.39, "quadrupole_splitting_mm_per_s": 0.41, "Vzz_1e21_V_per_m2": -4.98, "asymmetry": 0, "Vzz_axis": "along c"}}}, "ground_state": {"method": "r²SCAN+rVV10", "program": "dft", "energy_above_hull_meV_per_atom": 68, "magnetic_order": "none"}, "notes_on_the_results": {"notes": ["By Löwdin's projections, Sn's valence shell holds 1.97 s and 1.29 p electrons, of which the p orbital along the axis of Vzz holds 0.47 electrons, and the two across it 0.41 each on average. These counts move charge from anions to cations, so they compare only between sites with like neighbours, and to about 0.03 electron. In our tests an imbalance of under 0.2 electron followed the gradient poorly. In a few test crystals an s electron was worth about +3.6 mm/s of shift, and a p electron −0.4."]}, "run_times": {"this_property": ["r²SCAN+rVV10 single point with electric field gradients (12 atoms, 150 k-points): 4 s on 16 vCPUs (AMD EPYC).", "r²SCAN+rVV10 single point (12 atoms, 150 k-points): 5 s on 16 vCPUs (AMD EPYC).", "Together these used 2.4 vCPU-minutes."]}}